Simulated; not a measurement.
{"film": "amorphous In–Ga–Zn oxide (In:Ga:Zn = 3:1:1)", "defect": "one H in an oxygen vacancy", "method": "Plane-wave PAW DFT in VASP 6.6.1, with the potentials In_d, Ga_d_GW, Zn, O and H, at 450 eV, in a periodic amorphous cell of about 72 metal atoms, made self-consistent at the one k-point (¼, ¼, ¼). Each run begins with a rough one in PBEsol, which in a charged cell gives a BRMIX warning, as it starts from neutral atoms. Every run is a single point at a structure that r²SCAN relaxed in our DFT code, in a cell that a learned potential had quenched. A defect's structure is a minimum from a search about one site. It needn't be the lowest there, nor its charge the stable one. The cell has one defect for about 100 O, and a uniform background cancels any charge. Its O are matched to the perfect film's by the least movement, which also names any vacant site, and a distance from the defect is from the nearest of that site and its H. r²SCAN and LAK are meta-GGAs, and HSE06 is a screened hybrid. A quadrupole coupling, as NMR sees it, is C_Q = eQV_zz/h, where V_zz is the largest principal value in size of the electric field gradient at the nucleus, with the atoms at rest and no spin. η is that tensor's asymmetry, from 0 to 1, and near 1 the sign of C_Q means little. Q is 2.85783 for ²H, −25.58 for ¹⁷O, 772 for ¹¹⁵In, 107 for ⁷¹Ga and 122 for ⁶⁷Zn, in mb (Pyykkö, Mol. Phys. 116, 1328, 2018), the last good to 8%. The cores are frozen, so their polarisation is left out. The atoms described are any H, any hydroxyl's O, the nearest metal to any H on metal and, where electrons are trapped, the nearby metal or pair of metals whose spheres gain most s electrons in r²SCAN. Beside an H, those must also match the metals that hold the electrons in our DFT code. If that leaves no O or no metal, the most changed one is added, which is that within 4 Å whose 1s level the defect moves most, up or down. In, Ga and Zn count as bonded to O within 2.65, 2.35 and 2.5 Å, and to H within 2.45, 2.2 and 2.25, and H to O within 1.3.", "film's_making": "The film is modelled by 8 cubic, periodic and stoichiometric cells of 168 atoms, with no surface and no hydrogen of their own. A learned potential cooled each from a melt, at 10 K/ps from 1,900 to 700 K, at no pressure. r²SCAN relaxed the cells to zero pressure, though a cube keeps a shear stress of about 1 GPa, and aged them: it put a vacancy (neutral, and +2) or a proton at each O, or a hydride beside each metal atom, relaxed, undid that and relaxed again, and kept any form that was over 0.04 eV lower with no O–O or metal–metal bond. A wider search can still find lower ones. A sputtered or ALD film isn't made so, and its structure may differ.", "known_errors": "Against PySCF's r²SCAN with all electrons in 11 small molecules, the gradients at In, Ga and Zn were on average 10 to 12% too small with the usual potentials, and 2 to 4% with semicore ones, which free the next s and p shells. With either they were about 4% too small at O, and 3% too large at H. In four cells of amorphous InGaZnO₄, semicore potentials raised In's by 10%, Ga's by 9% and Zn's by 4%. No value here is corrected for that. In five defects' cells with the usual potentials, a cutoff of 600 eV or four k-points moved an element's in r²SCAN by under 1% on average. No larger cell was tried, and no second code has repeated a film.", "lab_check": "Against seven measured couplings of Zn, Ga and O in crystalline oxides and hydroxides, r²SCAN's median miss was 20%, which misses our bar of 15%, LAK's 20% and HSE06's 18%. r²SCAN's were 20 to 26% too small at three Ga, 43% at the one Zn, and up to 17% too large at three O. With semicore potentials, which we tried afterwards, its median miss was 18%. We found none at In or H, or in a film.", "series": "Quadrupole couplings: single H atoms in oxygen vacancies in amorphous In–Ga–Zn oxide (In:Ga:Zn = 3:1:1)", "cell": {"name": "cell 6, site 71", "atoms_with_no_defect": "In42 Ga14 Zn14 O98", "side_Å": 13.04, "film's_density_g/cm³": 6.27}, "charge": "−1", "hydrogen_is": "H on metal", "metals_about_the_vacant_site_in_the_perfect_film": "In2GaZn", "atoms_within_4_Å_of_the_defect_or_described_below,_by_their_numbers_in_this_cell,_xyz_in_Å": "the vacant site: -0.28 -3.34 -0.40; H 167: 0.00 0.00 0.00; Ga 42: -1.02 -0.22 -1.14; In 28: -1.70 -4.28 -1.14; In 27: -1.17 -2.30 0.93; Zn 69: -0.16 0.93 2.05; O 140: 1.68 0.69 1.51; O 120: 2.06 -1.15 -0.31; O 139: 0.88 -2.97 1.68; In 6: 1.32 -4.92 0.72; Zn 63: 1.74 -2.45 -1.63; O 155: -0.42 -5.84 -0.03; O 133: -0.85 -0.77 2.38; O 112: -2.52 -0.98 -0.40; O 74: -0.87 2.40 0.99; O 100: -1.58 1.41 -1.84; In 0: 2.66 0.87 -0.30; O 72: -0.28 -1.01 -2.62; O 110: 1.52 1.78 -1.79; O 144: 2.63 -3.97 -0.64; In 24: -0.37 2.88 -1.06; O 124: 0.87 -3.50 -3.32; In 23: 2.44 -1.34 1.79; O 129: -2.41 -3.33 -2.95; O 131: -1.01 -5.80 -2.63; Zn 61: -0.84 -2.48 -3.75; In 21: 1.10 0.37 -3.47; O 77: -3.35 -5.44 -0.44; O 161: -2.77 -2.63 2.30; Ga 45: -3.92 0.21 -0.67; O 89: 1.01 -5.63 2.62", "about_this_form": ["A wider search in r²SCAN has since found a lower form at this site and charge.", "Its H is bonded as at charge +1, and metals nearby trap the two further electrons. Except in Ga-rich films with no In, such forms nearly always lie over their site's form at +1 in HSE06, even with the Fermi level at the conduction edge."], "nuclei": [{"nucleus": "²H of atom 167", "is": "an H on metal", "neighbours_(and_how_many_O_each_metal_has)": "Ga at 1.54 Å (3 O); nearest O at 2.37 and 2.38 Å", "C_Q_MHz": {"r²SCAN": 0.08, "LAK": 0.083, "HSE06": 0.08}, "η": {"r²SCAN": 0.1, "LAK": 0.1, "HSE06": 0.1}}, {"nucleus": "¹⁷O of atom 120", "is": "the most changed O within 4 Å", "neighbours_(and_how_many_O_each_metal_has)": "Zn at 1.88 Å (4 O), In at 2.10 Å (5 O), In at 2.14 Å (6 O)", "from_the_defect_Å": 2.38, "in_the_perfect_film": "Ga at 1.86 Å (4 O), Zn at 2.06 Å (5 O), In at 2.34 Å (6 O), In at 2.48 Å (5 O)", "moved_from_there_Å": 1.48, "in_the_perfect_film_in_r²SCAN": {"C_Q_MHz": -3.24, "η": 0.31}, "C_Q_MHz": {"r²SCAN": 5.54, "LAK": 5.24, "HSE06": 5.75}, "η": {"r²SCAN": 0.39, "LAK": 0.4, "HSE06": 0.39}}, {"nucleus": "⁷¹Ga of atom 42", "is": "the nearest metal to an H on metal", "neighbours": "O at 1.83, 1.84 and 1.86 Å; H at 1.54 Å; nearest metal In at 2.94 Å", "from_the_defect_Å": 1.54, "in_the_perfect_film": "O at 1.82, 1.83, 1.85 and 1.86 Å; nearest metal In at 2.86 Å", "moved_from_there_Å": 0.35, "in_the_perfect_film_in_r²SCAN": {"C_Q_MHz": 18.3, "η": 0.67}, "C_Q_MHz": {"r²SCAN": 18.7, "LAK": 18.7, "HSE06": 19.1}, "η": {"r²SCAN": 0.9, "LAK": 0.92, "HSE06": 0.89}}, {"nucleus": "¹¹⁵In of atom 27", "is": "a metal with a share of the trapped electrons", "neighbours": "O at 2.13, 2.13, 2.28 and 2.31 Å; nearest metal In at 2.91 Å", "from_the_defect_Å": 1.91, "in_the_perfect_film": "O at 2.07, 2.13, 2.14, 2.17, 2.30 and 2.34 Å; nearest metal Ga at 2.86 Å", "moved_from_there_Å": 0.65, "s_electrons_gained_in_r²SCAN": 0.13, "in_the_perfect_film_in_r²SCAN": {"C_Q_MHz": -233, "η": 0.39}, "C_Q_MHz": {"r²SCAN": -317, "LAK": -329, "HSE06": -337}, "η": {"r²SCAN": 0.55, "LAK": 0.52, "HSE06": 0.54}}, {"nucleus": "¹¹⁵In of atom 28", "is": "a metal with a share of the trapped electrons", "neighbours": "O at 2.14, 2.16, 2.24 and 2.30 Å; nearest metal In at 2.91 Å", "from_the_defect_Å": 1.85, "in_the_perfect_film": "O at 2.06, 2.09, 2.11, 2.13 and 2.29 Å; nearest metal In at 3.13 Å", "moved_from_there_Å": 0.27, "s_electrons_gained_in_r²SCAN": 0.11, "in_the_perfect_film_in_r²SCAN": {"C_Q_MHz": 163, "η": 0.79}, "C_Q_MHz": {"r²SCAN": 197, "LAK": -202, "HSE06": 208}, "η": {"r²SCAN": 0.9, "LAK": 0.99, "HSE06": 0.91}}], "other_atoms_within_4_Å": {"columns": "the atom (and its neighbours), its distance from the defect in Å, C_Q in MHz in the perfect film in r²SCAN, the same here in r²SCAN, LAK and HSE06, and η here in r²SCAN", "rows": ["Zn 69 (4 O) 2.25 -26.2 -18.1 -18.3 -18.9 0.78", "O 140 (In3Zn) 2.37 3.90 2.45 2.42 2.49 0.21", "O 139 (In4) 2.41 2.66 1.60 1.43 1.70 0.69", "In 6 (5 O, was 6 O) 2.51 -252 -234 -232 -246 0.21", "Zn 63 (4 O, was 5 O) 2.53 16.2 33.7 34.6 34.0 0.37", "O 155 (In4) 2.53 -3.24 -3.67 -3.53 -3.87 0.56", "O 133 (In2Zn) 2.64 4.17 4.53 4.08 4.80 0.49", "O 112 (InGa2) 2.73 5.22 5.09 4.66 5.29 0.64", "O 74 (In2Zn2) 2.74 3.17 2.29 2.15 2.41 0.26", "O 100 (InGa2) 2.80 5.00 4.63 4.35 4.81 0.44", "In 0 (5 O) 2.82 -353 -179 -178 -188 0.72", "O 72 (InGaZn) 2.82 2.95 4.06 3.85 4.25 0.32", "O 110 (In4) 2.95 2.27 1.54 1.52 1.58 0.54", "O 144 (In3Zn) 2.98 2.53 2.31 2.21 2.38 0.85", "In 24 (6 O) 3.09 278 279 277 293 0.56", "O 124 (InGaZn2) 3.15 2.95 2.46 2.30 2.59 0.27", "In 23 (6 O, was 5 O) 3.31 110 -124 -122 -132 0.34", "O 129 (InGaZn) 3.32 5.75 5.88 5.50 6.05 0.57", "O 131 (In3Ga) 3.40 2.84 2.92 2.78 3.06 0.85", "Zn 61 (4 O) 3.51 -5.8 7.5 7.7 7.8 0.82", "In 21 (5 O) 3.66 326 317 312 337 0.39", "O 77 (In3) 3.72 5.35 5.06 4.60 5.42 0.28", "O 161 (In4, was In3) 3.74 4.62 -3.01 -2.88 -3.14 0.55", "Ga 45 (4 O) 3.98 -12.4 10.4 10.4 10.8 0.95", "O 89 (In3) 4.00 3.72 -3.25 -2.99 -3.46 0.82"]}, "run_times": ["r²SCAN ground state, with core levels and field gradients, in VASP, 2 runs (168 atoms): 667 to 889 s each on 16 vCPUs (AMD EPYC, Intel Xeon).", "LAK ground state, with core levels and field gradients, in VASP (168 atoms): 493 s on 16 vCPUs (AMD EPYC).", "HSE06 ground state, with core levels and field gradients, in VASP (168 atoms): 3,853 s on 16 vCPUs (AMD EPYC)."]}